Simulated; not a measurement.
{"formula": "Ag3AsS4", "space_group": "Pmn2_1", "property": "core-level binding energy in X-ray photoemission", "of": {"line": "S 2p3/2"}, "method": {"name": "HSE06 without the valence electrons' spin–orbit coupling, with a core electron taken out of one atom in a supercell of 32 atoms, and the valence electrons relaxed (ΔSCF)", "program": "dft", "known_error": "In our tests without moments, this calculation in HSE06 missed 25 measured lines of B to Ti by 0.45 eV on average, mostly on the low side."}, "notes": ["The hole leaves the supercell charged. The DFT code adds 0.31 eV for its periodic images, with the electrons' permittivity of 7.4 to 7.6 that it gives in r²SCAN.", "Counted from the valence band's top, an energy tells as much of that top as of the atom's charge, and a spectrum that is counted from the Fermi level would lie higher.", "The sites of S are numbered as the structure lists them, and a value without a site is the mean over its atoms.", "The energies are the calculation's own, with no measured line to set their scale. In the supercell, the DFT code's search for a lower state of the electrons was off. Satellites, vibrations and surfaces are left out.", "The remaining notes are on the crystal's structure and ground state.", "r²SCAN puts Cu's and Ag's filled d levels too high, so such a compound's gap is typically 0.6 to 1.1 eV too narrow, and can close."], "values": {"binding_energy_from_the_valence_band_top_eV": 160.9, "binding_energy_from_the_valence_band_top_by_site_eV": {"S1": 160.92, "S2": 160.82, "S3": 160.94}, "counted_from": "the valence band's top"}, "structure": {"cell": {"a": 7.818, "b": 6.987, "c": 6.613}, "sites": [["Ag", "2a", 0, 0.1499, 0], ["Ag", "4b", 0.2326, 0.3091, 0.4593], ["As", "2a", 0, 0.8141, 0.4786], ["S", "2a", 0, 0.1026, 0.6098], ["S", "2a", 0, 0.8133, 0.1478], ["S", "4b", 0.2293, 0.6589, 0.5833]], "relaxed_in": "r²SCAN", "starting_structure": "a measured one from the Crystallography Open Database"}, "ground_state": {"method": "r²SCAN", "program": "dft", "energy_above_hull_meV_per_atom": 0, "magnetic_order": "none"}, "notes_on_the_results": {"notes": ["The same calculation in plain r²SCAN gives a mean of 163.34 eV. Part of that difference is the core's own, and alike in all of the element's crystals."]}, "run_times": {"this_property": ["HSE06 single point (16 atoms, 32 k-points): 96 s on 16 vCPUs (AMD EPYC).", "r²SCAN DFPT permittivity and Born charges with their ground state (16 atoms, 96 k-points, 1,440-point k-mesh for the field's response in a reduced basis): 12 min on 16 vCPUs (Intel Xeon).", "pydefect, image-charge correction: 2 s on 4 vCPUs (AMD EPYC).", "HSE06 ΔSCF core-level binding energy from a ground state and a spin-polarised core-hole run, 3 runs (32 atoms, 16 k-points): 7.7 to 19 min each on 32 vCPUs (AMD EPYC), summing to 43 min.", "r²SCAN single point (16 atoms, 32 k-points): 9 s on 4 vCPUs (AMD EPYC).", "r²SCAN ΔSCF core-level binding energy from a ground state and a spin-polarised core-hole run, 3 runs (32 atoms, 16 k-points): 35 to 44 s each on 16 vCPUs (AMD EPYC), summing to 2.0 min.", "Together these used 27 vCPU-hours."]}}